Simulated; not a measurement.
{"formula": "FeIn2PuO8", "space_group": "Cmmm", "property": "magnetic ground state among collinear orders", "method": {"name": "r²SCAN+U (U = 2.5 eV on Fe)", "program": "dft", "known_error": "On oxides and halides with a U in our tests, it told rightly whether a magnet has a net moment or is an antiferromagnet in 158 of 184, missed measured ordered moments by 0.3 μB on average, and gave an order to 10 of 11 that really have none."}, "notes": ["The moments are spins alone, and a site's is that within a sphere whose radius is about 0.4 of its atom's shortest bond.", "A label such as O1 counts that element's sites, in the structure's order.", "The values with spin–orbit coupling rest on a further run, with no atom moved and the spins started along c. All the others leave it out. A small change in an actinide's spin doesn't show that the coupling matters little.", "A partly filled 5f shell has several states in r²SCAN, and a calculation can end in one that is up to 0.1 eV per atom above the lowest, with another gap and another ranking of the magnetic orders.", "The moments on plutonium are the spins alone, without the orbital moment, which opposes the spin and is usually as large or larger. The real moments on plutonium, and their order, may be quite different, or they may vanish.", "r²SCAN puts the filled 5f levels of plutonium too high and the empty ones too low, so the real gap may be much wider than r²SCAN's, as it was by 1.5 to 2 eV in our tests of three dioxides."], "caution": "Some of these results are doubtful; see the notes after them.", "values": {"magnetic_order": "antiferromagnetic", "kind_of_order_is_decided_in_this_method": true, "net_moment_μB_per_formula_unit": 0.0, "site_moments_μB": {"Fe": [3.89, -3.89], "Pu": [1.3, -1.3], "O1": [0.1, -0.1], "O2": [0.05, -0.05]}, "with_spin_orbit": {"sizes_of_spin_moments_μB": {"Fe": 3.89, "Pu": 1.19}}, "without_it_on_the_same_k_points": {"sizes_of_spin_moments_μB": {"Fe": 3.89, "Pu": 1.3}}, "list_of_orders": [{"order": "the ground state's order (spins opposed in none of the Fe–Pu pairs at 3.23 Å and half of the Fe–Fe pairs at 4.85 Å)", "energy_meV_per_magnetic_atom": -1.9}, {"order": "parallel spins", "energy_meV_per_magnetic_atom": 0}, {"order": "spins opposed in none of the Fe–Pu pairs at 3.23 Å and all of the Fe–Fe pairs at 4.85 Å", "energy_meV_per_magnetic_atom": 2.2}, {"order": "spins opposed in all of the Fe–Pu pairs at 3.23 Å and half of the Fe–Fe pairs at 4.85 Å", "energy_meV_per_magnetic_atom": 25}, {"order": "Fe opposed to Pu (spins opposed in all of the Fe–Pu pairs at 3.23 Å and none of the Fe–Fe pairs at 4.85 Å)", "energy_meV_per_magnetic_atom": 30}]}, "structure": {"cell": {"a": 6.705, "b": 7.013, "c": 6.453}, "sites": [["Fe", "2a", 0, 0, 0], ["In", "4l", 0, 0.5, 0.2381], ["Pu", "2d", 0, 0, 0.5], ["O", "4g", 0.2866, 0, 0], ["O", "4h", 0.3011, 0, 0.5], ["O", "8n", 0, 0.1826, 0.2618]], "relaxed_in": "r²SCAN+U (U = 2.5 eV on Fe)", "starting_structure": "a calculated one from the Alexandria database"}, "ground_state": {"method": "r²SCAN+U", "program": "dft", "energy_above_hull_meV_per_atom": 79}, "notes_on_the_results": {"notes": ["By their coarse meshes of k-points, the list's energies can be several meV off.", "Spins are parallel out to 3.23 Å, and opposed in half of the Fe–Fe pairs at 4.85 Å and in half of the Pu–Pu pairs at 4.85 Å. The spins form alternating (110) layers, 4.8 Å apart.", "This is the lowest state found from ten collinear starts. The list's distances and energies, per Fe or Pu atom, are from rougher runs with fewer k-points, on the structure relaxed from parallel spins. With the full k-points, and relaxed only where that promised a gain, this state lies 1.9 meV per Fe or Pu atom below parallel spins. Relaxing this order promised next to no gain, so its structure is the one to which the parallel start relaxed. The list leaves out further states, from +14.9 up."]}}